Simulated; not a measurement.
{"formula": "Mg6Ir2Au", "space_group": "P-3m1", "property": "relaxed structure and formation energy", "method": {"name": "r²SCAN", "program": "dft", "known_error": "On alloys and other crystals with few anions or none in our tests, it missed measured formation enthalpies by 0.05 eV per atom and volumes by 1.5% on average. Its competing phases and elements may have used any of our builds. Put on one zero, their energies agreed within 0.13 meV per atom in nine of ten, but about one magnetic run in fifty ended in another state."}, "notes": ["A learned potential took the relaxation's first steps, and DFT finished it. No distortion of lower symmetry was looked for, except any that an order of spins or orbitals brings, so the crystal may be unstable against one.", "The values with spin–orbit coupling rest on a further run, with no atom moved. All the others leave it out.", "The hull is built from a list of measured and predicted phases of these elements, in the same method. Most of those were relaxed by a learned potential and then loosely by DFT, which in a few left the potential's cell as it was.", "In our tests the cohesive energies of 22 transition metals missed by 0.4 eV per atom on average, and a compound carries its elements' errors in proportion.", "The states at the Fermi level are averaged over about 0.1 eV.", "A label such as Mg1 counts that element's sites, in the structure's order.", "The formation energy is relative to hcp Mg, fcc Ir and fcc Au.", "Our list of phases has no other structure of this formula, so none was compared."], "values": {"formation_energy_eV_per_atom": -0.357, "energy_above_hull_meV_per_atom": 59, "cohesive_energy_eV_per_atom": 3.46, "band_gap_eV": 0.0, "states_at_fermi_level_per_eV_per_atom": 0.4, "unenhanced_sommerfeld_coefficient_mJ_per_K2_per_mol_of_atoms": 0.94, "density_g_per_cm3": 7.94, "volume_Å3_per_atom": 16.91, "magnetic_order": "none", "formation_energy_with_spin_orbit_eV_per_atom": -0.35, "band_gap_with_spin_orbit_eV": 0.0, "states_at_fermi_level_with_spin_orbit_per_eV_per_atom": 0.39, "dimensions_of_bonding": 3, "is_polar": false, "nearest_neighbours_Å": {"Mg–Au": 2.6, "Mg–Ir": 2.68}, "neighbours": {"Mg1": "1 Au at 2.60 Å, 3 Ir at 2.68 Å and 7 Mg (3 at 2.85, 3 at 3.17 and 1 at 3.30 Å)", "Mg2": "3 Au at 2.75 Å, 7 Mg (1 at 2.88, 3 at 3.09 and 3 at 3.17 Å) and 4 Ir (1 at 2.89 and 3 at 2.91 Å)", "Mg3": "4 Ir (1 at 2.72 and 3 at 3.09 Å) and 7 Mg (3 at 2.84, 3 at 2.85 and 1 at 2.88 Å)", "Ir": "11 Mg at 2.68 to 3.09 Å", "Au": "8 Mg (2 at 2.60 and 6 at 2.75 Å) [cube]"}, "shortest_distances_of_other_pairs_Å": {"Ir–Au": 3.35}, "lowest_mixture_of_other_formulas": [{"formula": "Mg3Ir", "space_group": "P6_3cm", "share_of_atoms": 0.518, "formation_energy_eV_per_atom": -0.35, "structure_is_from": "the Materials Project"}, {"formula": "Mg5Au3", "space_group": "I4/mcm", "share_of_atoms": 0.296, "formation_energy_eV_per_atom": -0.542, "structure_is_from": "Alexandria"}, {"formula": "MgIr", "space_group": "Cmce", "share_of_atoms": 0.185, "formation_energy_eV_per_atom": -0.401, "structure_is_from": "the Materials Project"}], "energy_above_that_mixture_meV_per_atom": 59}, "structure": {"cell": {"a": 4.547, "c": 8.496}, "sites": [["Mg", "2c", 0, 0, 0.306], ["Mg", "2d", "1/3", "2/3", 0.0964], ["Mg", "2d", "1/3", "2/3", 0.4356], ["Ir", "2d", "1/3", "2/3", 0.7557], ["Au", "1a", 0, 0, 0]], "relaxed_in": "r²SCAN", "before_relaxation": {"source": "a calculated one from the Alexandria database", "space_group": "P-3m1", "cell": {"a": 4.586, "c": 8.592}, "sites": [["Mg", "2c", 0, 0, 0.3055], ["Mg", "2d", "1/3", "2/3", 0.0961], ["Mg", "2d", "1/3", "2/3", 0.4338], ["Ir", "2d", "1/3", "2/3", 0.7524], ["Au", "1a", 0, 0, 0]]}}, "notes_on_the_results": {"notes": ["No lower state came from starting with parallel or opposed spins."]}, "run_times": {"relaxation_and_ground_state": ["The learned potential PET-MAD, first guess at the structure, which DFT may not use (9 atoms): 14 s on 4 vCPUs (AMD EPYC).", "r²SCAN single point, 8 runs (9 atoms): from 8 s (243 k-points, light settings) to 17 s (243 k-points, spin-polarised, light settings) on 4 vCPUs (AMD EPYC), summing to 98 s.", "r²SCAN single point, 4 runs (18 atoms, 144 k-points, spin-polarised, light settings): 8 to 18 s each on 16 vCPUs (AMD EPYC), summing to 54 s.", "r²SCAN relaxation (9 atoms, 320 k-points, 5 steps): 9 s on 16 vCPUs (AMD EPYC).", "r²SCAN single point with band energies (9 atoms, 375 k-points, bands at 208 k-points): 8 s on 16 vCPUs (AMD EPYC).", "r²SCAN single point with density of states (9 atoms, 196 k-points, 1,568-point k-mesh for the density of states): 7 s on 16 vCPUs (AMD EPYC).", "r²SCAN+SOC single point with density of states (9 atoms, 196 k-points, 1,568-point k-mesh for the density of states): 21 s on 16 vCPUs (AMD EPYC).", "Together these used 34 vCPU-minutes."]}}